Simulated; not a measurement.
{"fragment": "CO2", "formula": "CO2", "face": "RhAl(110)", "about": "Part of a network of reactions for the thermal atomic layer deposition of RhAl on itself. The slab was cut from the crystal at rev-vdW-DF2's lattice (a = 2.990 Å), and is 6.4 Å thick, with its lowest 50% of atoms held and Al and Rh outermost. In rev-vdW-DF2 it had the lowest surface energy of 8 endings of 5 low-index faces that aren't polar, each in its smallest cell, at chemical potentials midway between those of the film's equilibria with its two neighbouring solids. In rev-vdW-DF2's tests of this slab with Cl, CO and an adatom, a finer k-mesh than the energies' moved an energy of adsorption by up to 0.04 eV (2.3%), a wider cell (where the site was the same) by 0.009 eV (0.5%), and more held layers by 0.06 eV (3.7%), where the percentages are of those energies' mean size.", "method": "Plane-wave PAW DFT. rev-vdW-DF2 made the structures and vibrations, from starts that learned potentials proposed, and r²SCAN+rVV10, optB88-vdW and RPBE are single points on those structures. optB88-vdW is close kin to rev-vdW-DF2, so their agreement shows little, and RPBE has no dispersion, so it binds large fragments too weakly. A star marks what is adsorbed. Each fragment is alone in its cell on a clean face, where a film that grows is crowded and rough. Energies are electronic, with no zero-point energy unless they say so. The slab is Al32Rh32, with its lowest 32 atoms held, in a cell of 1.01 nm² by 22.5 Å, with a dipole correction. Its k-mesh is 2×2 shifted for structures and 3×3 for energies, which are extrapolated from a Gaussian smearing of 0.2 eV. Each energy had a search for lower electronic states. rev-vdW-DF2's also tested for a magnet, and the other methods have spin only where it found one. Free molecules and solids were relaxed in rev-vdW-DF2 too, in cells and meshes of their own, and each method has one cutoff for them and the slab. Atoms count as bonded within 1.22 times the sum of their covalent radii plus 0.1 Å, and hollows of different stacking aren't told apart. Wavenumbers are with the slab held still, so by the reduced mass the stretch of a bond to one of its atoms is too low, by up to about half where that atom is much the lighter.", "search": "The learned potential PET-MAD relaxed 112 starts, which were made by docking it at random sites. It then tried 64 changes to the lowest. Another learned potential relaxed 144 more starts. DFT relaxed 4 of the proposed structures.", "known_errors": ["Against 9 binding energies of H, O and small molecules on Ru, Rh and Ir, derived from measurements, the mean absolute error was 0.33 eV (29% of the mean size) in rev-vdW-DF2, 0.49 (43%) in r²SCAN+rVV10, 0.33 (29%) in optB88-vdW and 0.29 (25%) in RPBE. In rev-vdW-DF2, all of them were too strong. RPBE's error is mostly that of NH₃ and two alkanes, which it binds too weakly or not at all. In rev-vdW-DF2, 7 differences between them of over 0.2 eV (0.61 on average) were 25% off, and 100% had the right sign. So rev-vdW-DF2 missed our pass mark (0.2 eV and 25%, with differences under 50% off and 85% right in sign). Trends between faces are barely tested. No measured case had a halogen, a precursor or a large ligand, or was on Mo or a compound.", "A random 75 early fragments were searched again, about three times as hard and from another seed. In rev-vdW-DF2 that found a state over 0.1 eV lower (3% of a mean formation energy) in 6 of them, by at most 0.8 eV. The larger ones among them had had about 50 to 65 starts on PET-MAD, where later ones have 112."], "first_starts_that_became_something_else_on_PET-MAD": {"CO* + O*": 6}, "adsorption_energy_eV": {"reaction": "CO2(g) → CO2*", "rev-vdW-DF2": -0.48, "r²SCAN+rVV10": -0.53, "optB88-vdW": -0.55, "RPBE": 0.32, "range": "0.87 eV, 185% of their mean size (0.07 eV without RPBE)", "signs": "differ, but only by RPBE's"}, "formation_energy_eV": {"reaction": "2 H2O(g) + CH4(g) → CO2* + 4 H2(g)", "rev-vdW-DF2": 1.5, "r²SCAN+rVV10": 1.79, "optB88-vdW": 1.33, "RPBE": 2.34, "range": "1.01 eV, 58% of their mean size (0.46 eV without RPBE)", "signs": "agree"}, "desorption": {"about": "Whole, by detailed balance with an ideal gas, assuming that every collision sticks with no barrier, on 15 sites a nm². It may react sooner. The adsorbate's atoms vibrate harmonically on a rigid slab, with imaginary modes and those under 50 cm⁻¹ raised to that, which understates the entropy of what is loosely bound.", "°C": [200, 300, 400], "rev-vdW-DF2_zero_point_change_on_adsorbing_eV": -0.01, "free_energy_of_adsorption_at_10_Pa_eV": {"rev-vdW-DF2": [0.67, 0.92, 1.16], "r²SCAN+rVV10": [0.62, 0.87, 1.11], "optB88-vdW": [0.61, 0.86, 1.1]}, "log10_rate_constant_per_s": {"rev-vdW-DF2": [11.3, 12.1, 12.7], "r²SCAN+rVV10": [10.7, 11.7, 12.3], "optB88-vdW": [10.6, 11.6, 12.2], "range": [0.7, 0.5, 0.5]}, "unbound_at_this_structure_or_too_weakly_bound_for_a_rate_in": ["RPBE"]}, "in_rev-vdW-DF2": {"bonded": "O to 1 Al (×2); C to 2 Al and 2 Rh", "bonds_to_the_slab_Å": {"O1–Al(s)": [1.93], "C2–Rh(s)": [2.04, 2.5], "C2–Al(s)": [2.47, 2.47], "O3–Al(s)": [1.93]}, "own_bonds_Å": {"O1–C2": 1.3, "C2–O3": 1.3}, "bader_charge_e": -1.31, "bader_charges_e": {"O1": -1.26, "C2": 1.21, "O3": -1.26}, "work_function_eV": {"clean": 5.05, "with_it": 5.45}, "d_band_centre_of_the_bonded_atoms_when_clean_eV": -1.61, "largest_move_of_a_slab_atom_Å": 0.4, "wavenumbers_cm-1": "135 137 232 346 349 354 747 1123 1305", "poses_and_their_eV_above_it_on_the_structures_mesh": [["O to 1 Al (×2); C to 2 Al and 2 Rh", 0.0], ["O to 1 Al (×2); C to 2 Al and 1 Rh", 0.14], ["O to 1 Al; C to 1 Al and 1 Rh", 0.17]], "structure_Å": "O1 0.00 0.00 2.00; C2 0.72 -0.95 1.48; O3 1.86 -1.31 2.00; Al(s) -0.91 0.55 0.39; Al(s) 2.68 -1.99 0.39; Rh(s) 1.77 0.53 -0.24; Rh(s) 0.06 -1.88 -0.20"}, "run_times": ["a search for a fragment's poses with the learned potential PET-MAD (67 atoms): 291 s on 16 vCPUs (AMD EPYC).", "relaxations with a learned potential, and not DFT (67 atoms): 24 s on one shared H100.", "rev-vdW-DF2 relaxation of a slab, 5 runs (64 to 67 atoms): 21 to 249 s each on 16 vCPUs (AMD EPYC, Intel Xeon).", "rev-vdW-DF2 single point on a slab, with a search for lower electronic states, 3 runs (64 to 67 atoms): 12 to 142 s each on 16 vCPUs (AMD EPYC).", "r²SCAN+rVV10 single point on a slab, with a search for lower electronic states, 2 runs (64 to 67 atoms): 55 to 353 s each on 16 vCPUs (AMD EPYC, Intel Xeon).", "optB88-vdW single point on a slab, with a search for lower electronic states, 2 runs (64 to 67 atoms): 19 to 31 s each on 16 vCPUs (AMD EPYC).", "RPBE single point on a slab, with a search for lower electronic states, 2 runs (64 to 67 atoms): 16 to 62 s each on 16 vCPUs (AMD EPYC, Intel Xeon).", "rev-vdW-DF2 force constants of an adsorbate by finite differences in the DFT code (67 atoms): 167 s on 16 vCPUs (AMD EPYC)."]}